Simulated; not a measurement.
{"material": "amorphous SiO₂/largely crystalline HfO₂ with an oxide layer of 75% Lu and 25% Nb", "family": "dipole layers between amorphous silica and largely crystalline hafnia", "design": {"dopant": "Lu", "codopant": "Nb", "share": 25}, "added_cations_1e14_per_cm2": {"Lu": 5.44, "Nb": 1.81}, "method": "Learned potentials made this structure. NEP89 quenched the two films, and PET-MAD relaxed them, and then, with every mass set to 25 u, melted the middle of the stack at 5000 K, held it at 3200 K for 4.5 ps, cooled it to 1400 K in 9 ps and then to 100 K, and relaxed it. r²SCAN at 500 eV (PAW, Γ point, dipole correction) then relaxed it for up to 12 steps, towards 0.12 eV/Å. Atoms tagged 0 stayed where the potentials put them, and those tagged 2 moved as one body. The undoped stacks' and crystalline oxides' values were calculated beforehand in the DFT code, with the same PAW files. A threshold shift is the vacuum step of a blank, which is the same stack with a layer of HfO₂, less this stack's.", "check_against_measurements": "This method missed its check: for six elements, differences between mean shifts were 0.32 V off, where 0.25 was allowed and predicting no change gives 0.44. That supports a large change's direction, and not its size. The other quantities are unchecked. No measured shift was compared for Lu. No measured shift was compared for Nb.", "limits": "There is no silicon channel, gate metal or fixed charge, and the layer was put at the interface by hand. The potentials have no explicit long-range electrostatics. PET-MAD's energies favour large dipoles more than r²SCAN's do, so it probably exaggerates differences between layers. The slab's free faces can set its gap. The melt's height is fixed by an assumed volume for each oxide, which the added thickness mostly repeats.", "note": "This is one small glass. Its step scatters from glass to glass by 0.6 to 1.2 V, depending on the layer, so only the mean of many is a prediction. A state's shares are as the DFT code divides it among the atoms, and another division would give other shares.", "zero_of_the_shifts": "The blank only adds HfO₂ to HfO₂, which should shift nothing, yet its vacuum step lies 0.26 ± 0.05 V from that of the stack with no layer, for an unknown cause. So the zero of these shifts is unsure by about that much, and those from the blank were mostly more negative than the measured ones. This layer's mean shift is negative from the blank and positive from the stack with no layer, so the calculation doesn't show which way it moves a threshold.", "threshold_shift_of_all_cells_V": {"mean": -0.088, "standard_error": 0.078, "cells": 126, "mean_from_the_stack_with_no_layer": 0.186}, "r2SCAN": {"vacuum_step_hafnia_less_silica_eV": -0.175, "slab_gap_eV": 2.708, "highest_filled_state_shares": {"O": 0.93, "Si": 0.0, "Hf": 0.05, "Lu": 0.01, "Nb": 0.0}, "lowest_empty_state_shares": {"O": 0.33, "Si": 0.01, "Hf": 0.0, "Lu": 0.02, "Nb": 0.63}, "threshold_shift_V": -1.655, "largest_force_left_eV_per_angstrom": 0.103, "dopants": {"Lu": {"effective_coordination_number": 5.18, "oxygen_bond_angstrom": 2.196, "share_of_its_oxygens_on_Si": 0.45, "share_of_its_oxygens_on_Hf": 0.55}, "Nb": {"effective_coordination_number": 4.68, "oxygen_bond_angstrom": 1.922, "share_of_its_oxygens_on_Si": 0.56, "share_of_its_oxygens_on_Hf": 0.11}}, "Si_O_Si_bridges": 40, "oxygens_on_one_Si": 15, "O_O_bonds": 0}, "structure_from_the_learned_potentials": {"cell_angstrom": [10.5, 10.5, 29.0], "elements": "O O Si O O Si O O O O Si Si O Si O O Si Si Si O Si O O O Si Si O O O O Si Si O O O O Si O O O O O Si O Si Si O Si O O O O Si O O O O O O O O Si O Si Si Si O O Si O O O O O Hf O O O O O O Hf Hf Hf Hf O Hf Hf O O O O O O O Hf O Hf O O O O O O Hf O Hf Hf O O Hf O Hf O O O O O Hf Hf Hf O O Hf O O O Hf O O O Hf Hf O O Hf O O O O Hf Hf O O Lu Nb O O O Lu Nb O O Lu O O Lu O O O Lu O Lu O O O", "tags": "1001110011011110011100101001010001101000000101000011000101100111111101012112212121111221111122222121122112221122212211111111222211122122121122221111111111111111111111", "positions_angstrom": [[2.495, 4.826, 12.121], [4.109, 6.675, 7.378], [1.584, 4.051, 7.902], [7.613, 7.453, 14.772], [6.725, 3.98, 10.846], [1.86, 5.372, 10.713], [2.352, 7.379, 5.625], [8.678, 5.124, 7.519], [3.102, 1.226, 10.303], [8.927, 3.555, 9.633], [1.629, 8.667, 6.346], [10.319, 4.661, 12.834], [0.05, 5.804, 13.921], [1.434, 8.11, 9.53], [3.25, 10.069, 12.526], [1.655, 8.47, 7.972], [7.398, 9.168, 8.435], [2.372, 0.131, 11.25], [6.579, 10.207, 11.018], [4.604, 5.832, 13.435], [3.836, 0.393, 6.203], [2.869, 3.189, 7.434], [5.366, 0.107, 9.98], [0.127, 3.354, 7.737], [4.164, 4.753, 12.358], [7.943, 5.652, 6.155], [7.91, 9.407, 5.335], [10.391, 7.736, 9.888], [6.96, 10.434, 7.514], [2.271, 6.816, 10.113], [5.672, 6.67, 7.798], [6.789, 10.482, 5.894], [5.194, 10.15, 5.653], [1.91, 9.387, 10.358], [9.37, 7.689, 12.442], [5.534, 3.272, 6.56], [9.629, 6.967, 11.088], [0.074, 8.82, 5.858], [6.182, 8.06, 8.494], [6.534, 6.389, 6.467], [7.602, 4.289, 5.282], [2.514, 9.981, 5.951], [3.943, 3.288, 6.204], [6.826, 0.933, 11.989], [9.007, 8.393, 6.06], [0.523, 0.453, 13.363], [3.984, 0.674, 7.809], [2.973, 6.073, 6.372], [8.116, 2.613, 7.185], [3.692, 1.853, 5.45], [8.887, 4.175, 12.254], [1.768, 4.305, 9.519], [9.042, 3.619, 8.033], [3.614, 4.779, 5.55], [7.008, 1.477, 5.249], [4.45, 4.986, 10.772], [8.846, 6.849, 5.508], [2.011, 7.792, 14.924], [9.62, 9.594, 16.118], [8.65, 8.45, 7.659], [5.913, 5.393, 8.766], [4.397, 1.213, 9.302], [6.442, 10.114, 14.479], [8.249, 4.454, 10.796], [3.922, 1.0, 16.447], [5.5, 4.222, 9.817], [0.3, 5.575, 11.381], [5.005, 2.756, 9.297], [7.038, 2.917, 6.019], [7.72, 9.663, 9.943], [1.665, 5.462, 7.124], [1.072, 0.905, 11.885], [0.327, 6.063, 23.744], [9.15, 6.106, 20.109], [5.144, 6.063, 18.431], [7.967, 7.804, 21.736], [5.246, 0.809, 21.931], [1.352, 2.692, 19.81], [8.011, 2.552, 23.69], [3.828, 6.114, 20.1], [0.321, 2.563, 23.75], [8.992, 1.182, 15.73], [2.526, 4.328, 19.531], [10.354, 6.065, 18.395], [7.766, 4.182, 19.634], [0.32, 9.566, 23.751], [6.719, 4.304, 23.317], [7.718, 7.594, 19.689], [0.534, 3.413, 13.53], [8.901, 9.262, 19.802], [6.306, 8.862, 11.994], [6.552, 4.58, 17.72], [7.967, 4.302, 21.732], [8.011, 9.549, 23.696], [5.246, 4.309, 21.927], [1.469, 7.814, 23.322], [10.496, 0.811, 21.934], [2.527, 1.075, 19.602], [2.717, 7.82, 21.735], [3.417, 9.611, 19.67], [8.433, 7.069, 17.806], [7.967, 0.801, 21.738], [5.246, 7.812, 21.929], [10.397, 2.561, 16.226], [2.398, 7.655, 19.613], [10.494, 7.814, 21.935], [4.131, 2.56, 22.216], [6.717, 7.804, 23.32], [3.882, 2.569, 20.024], [9.12, 4.368, 18.05], [1.467, 0.814, 23.325], [8.016, 6.048, 23.69], [9.382, 2.558, 22.219], [8.978, 1.055, 17.796], [5.57, 2.557, 23.744], [2.762, 9.565, 23.695], [9.266, 2.785, 20.094], [0.698, 8.111, 18.6], [7.563, 5.847, 16.389], [9.919, 9.723, 18.14], [0.231, 4.539, 15.674], [0.796, 9.33, 13.505], [7.355, 2.074, 15.29], [10.309, 2.588, 18.421], [2.718, 4.312, 21.731], [2.767, 6.064, 23.686], [2.765, 2.567, 23.693], [9.384, 6.058, 22.218], [3.074, 1.682, 17.644], [0.039, 6.423, 16.398], [6.582, 2.695, 19.701], [9.38, 9.561, 22.222], [6.716, 0.804, 23.322], [3.328, 10.002, 16.11], [5.574, 6.058, 23.741], [4.134, 6.061, 22.213], [1.07, 4.37, 17.878], [10.496, 4.309, 21.933], [2.342, 4.55, 15.261], [1.327, 5.962, 19.844], [1.472, 4.311, 23.32], [4.13, 9.561, 22.22], [5.569, 9.557, 23.748], [2.717, 0.818, 21.738], [4.607, 9.22, 17.895], [6.26, 8.47, 13.855], [3.452, 7.4, 17.881], [4.212, 1.852, 15.128], [5.517, 6.453, 16.364], [6.062, 1.75, 13.766], [2.678, 9.39, 14.322], [4.45, 3.241, 12.887], [6.014, 8.086, 18.758], [10.008, 7.816, 14.594], [4.412, 8.317, 14.341], [1.762, 0.851, 14.404], [5.288, 2.75, 18.221], [3.931, 4.464, 18.095], [9.572, 0.851, 13.8], [5.301, 0.682, 17.282], [3.624, 6.297, 15.295], [6.548, 5.882, 19.915], [2.586, 2.88, 14.02], [0.829, 0.505, 18.675], [8.427, 6.05, 10.484], [8.674, 4.706, 15.34]]}, "structure_after_r2SCAN": {"cell_angstrom": [10.5, 10.5, 29.0], "elements": "O O Si O O Si O O O O Si Si O Si O O Si Si Si O Si O O O Si Si O O O O Si Si O O O O Si O O O O O Si O Si Si O Si O O O O Si O O O O O O O O Si O Si Si Si O O Si O O O O O Hf O O O O O O Hf Hf Hf Hf O Hf Hf O O O O O O O Hf O Hf O O O O O O Hf O Hf Hf O O Hf O Hf O O O O O Hf Hf Hf O O Hf O O O Hf O O O Hf Hf O O Hf O O O O Hf Hf O O Lu Nb O O O Lu Nb O O Lu O O Lu O O O Lu O Lu O O O", "tags": "1001110011011110011100101001010001101000000101000011000101100111111101012112212121111221111122222121122112221122212211111111222211122122121122221111111111111111111111", "positions_angstrom": [[2.4, 4.937, 12.077], [4.109, 6.675, 7.378], [1.584, 4.051, 7.902], [7.507, 7.603, 14.657], [6.633, 4.023, 10.843], [1.754, 5.449, 10.671], [2.352, 7.379, 5.625], [8.678, 5.124, 7.519], [3.044, 1.315, 10.218], [8.854, 3.585, 9.626], [1.629, 8.667, 6.346], [10.168, 4.815, 12.758], [-0.022, 5.981, 13.789], [1.369, 8.186, 9.526], [3.144, 10.252, 12.454], [1.655, 8.47, 7.972], [7.398, 9.168, 8.435], [2.266, 0.268, 11.172], [6.53, 10.234, 10.989], [4.511, 5.982, 13.334], [3.836, 0.393, 6.203], [2.869, 3.189, 7.434], [5.312, 0.114, 9.954], [0.127, 3.354, 7.737], [4.076, 4.886, 12.276], [7.943, 5.652, 6.155], [7.91, 9.407, 5.335], [10.316, 7.811, 9.796], [6.96, 10.434, 7.514], [2.193, 6.895, 10.111], [5.672, 6.67, 7.798], [6.789, 10.482, 5.894], [5.194, 10.15, 5.653], [1.805, 9.492, 10.318], [9.214, 7.779, 12.292], [5.534, 3.272, 6.56], [9.506, 7.041, 10.958], [0.074, 8.82, 5.858], [6.182, 8.06, 8.494], [6.534, 6.389, 6.467], [7.602, 4.289, 5.282], [2.514, 9.981, 5.951], [3.943, 3.288, 6.204], [6.776, 0.994, 11.908], [9.007, 8.393, 6.06], [0.364, 0.631, 13.193], [3.984, 0.674, 7.809], [2.973, 6.073, 6.372], [8.116, 2.613, 7.185], [3.692, 1.853, 5.45], [8.725, 4.364, 12.212], [1.733, 4.348, 9.507], [9.042, 3.619, 8.033], [3.614, 4.779, 5.55], [7.008, 1.477, 5.249], [4.35, 5.06, 10.68], [8.846, 6.849, 5.508], [1.796, 7.971, 14.828], [9.441, 9.824, 15.909], [8.65, 8.45, 7.659], [5.913, 5.393, 8.766], [4.374, 1.241, 9.287], [6.248, 10.203, 14.392], [8.14, 4.539, 10.729], [3.688, 1.232, 16.291], [5.427, 4.247, 9.801], [0.175, 5.65, 11.268], [4.98, 2.778, 9.262], [7.038, 2.917, 6.019], [7.693, 9.679, 9.938], [1.665, 5.462, 7.124], [0.965, 1.086, 11.734], [0.025, 6.358, 23.533], [8.89, 6.378, 19.908], [4.932, 6.333, 18.221], [7.665, 8.1, 21.524], [4.945, 1.104, 21.72], [1.077, 2.965, 19.594], [7.71, 2.848, 23.479], [3.581, 6.401, 19.877], [0.02, 2.858, 23.538], [8.828, 1.393, 15.515], [2.264, 4.603, 19.32], [10.106, 6.356, 18.227], [7.487, 4.455, 19.43], [0.018, 9.861, 23.54], [6.417, 4.599, 23.106], [7.479, 7.878, 19.488], [0.367, 3.541, 13.398], [8.657, 9.542, 19.609], [6.198, 8.917, 11.958], [6.306, 4.797, 17.541], [7.665, 4.597, 21.521], [7.71, 9.844, 23.485], [4.944, 4.604, 21.716], [1.167, 8.11, 23.111], [10.195, 1.106, 21.722], [2.246, 1.347, 19.417], [2.415, 8.115, 21.524], [3.184, 9.885, 19.503], [8.223, 7.363, 17.634], [7.665, 1.096, 21.526], [4.944, 8.107, 21.718], [10.205, 2.775, 16.065], [2.176, 7.93, 19.398], [10.193, 8.109, 21.724], [3.829, 2.855, 22.005], [6.416, 8.1, 23.109], [3.59, 2.859, 19.808], [8.842, 4.678, 17.8], [1.165, 1.109, 23.114], [7.714, 6.344, 23.479], [9.08, 2.853, 22.008], [8.723, 1.285, 17.58], [5.268, 2.852, 23.533], [2.461, 9.86, 23.484], [8.98, 3.076, 19.868], [0.475, 8.383, 18.391], [7.472, 5.993, 16.244], [9.671, 9.963, 17.939], [0.083, 4.749, 15.568], [0.641, 9.508, 13.31], [7.174, 2.259, 15.084], [10.034, 2.815, 18.23], [2.416, 4.607, 21.52], [2.466, 6.359, 23.474], [2.463, 2.862, 23.482], [9.082, 6.353, 22.007], [2.804, 1.924, 17.444], [-0.255, 6.658, 16.218], [6.282, 2.987, 19.544], [9.078, 9.856, 22.011], [6.414, 1.099, 23.111], [3.132, 10.219, 15.962], [5.272, 6.353, 23.53], [3.833, 6.356, 22.002], [0.808, 4.64, 17.689], [10.194, 4.604, 21.722], [2.172, 4.736, 15.109], [1.09, 6.25, 19.639], [1.17, 4.606, 23.109], [3.828, 9.856, 22.009], [5.267, 9.852, 23.537], [2.416, 1.113, 21.527], [4.398, 9.504, 17.745], [6.071, 8.541, 13.813], [3.254, 7.676, 17.65], [4.014, 2.045, 14.964], [5.396, 6.692, 16.163], [5.865, 1.832, 13.618], [2.482, 9.56, 14.21], [4.337, 3.367, 12.768], [5.802, 8.343, 18.533], [9.838, 8.004, 14.43], [4.183, 8.468, 14.22], [1.569, 1.02, 14.27], [5.015, 3.022, 18.036], [3.668, 4.761, 17.869], [9.405, 1.033, 13.594], [5.073, 0.962, 17.128], [3.452, 6.496, 15.192], [6.296, 6.166, 19.71], [2.414, 3.071, 13.857], [0.557, 0.764, 18.495], [8.32, 6.117, 10.331], [8.53, 4.875, 15.115]]}, "run_times": ["melt and quench of 2 cells with the learned potential PET-MAD, 64 runs (166 atoms): 3,004 to 6,030 s each on 4 vCPUs (AMD EPYC).", "r²SCAN relaxation, 127 runs (166 atoms): 113 to 1,209 s each on 16 vCPUs (AMD EPYC, Intel Xeon).", "HSE06 single point, 4 runs (166 atoms): 428 to 587 s each on 16 vCPUs (AMD EPYC)."]}